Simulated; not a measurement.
{"film": "amorphous InGaZnO₄ of low density (5.53 g/cm³)", "defect": "one added H", "method": "Plane-wave PAW DFT in VASP 6.6.1, with the potentials In_d, Ga_d_GW, Zn, O and H, at 450 eV, in a periodic amorphous cell of about 72 metal atoms, made self-consistent at the one k-point (¼, ¼, ¼). Each run begins with a rough one in PBEsol, which in a charged cell gives a BRMIX warning, as it starts from neutral atoms. Every run is a single point at a structure that r²SCAN relaxed in our DFT code, in a cell that a learned potential had quenched. A defect's structure is a minimum from a search about one site. It needn't be the lowest there, nor its charge the stable one. The cell has one defect for about 100 O, and a uniform background cancels any charge. Its O are matched to the perfect film's by the least movement, which also names any vacant site, and a distance from the defect is from the nearest of that site and its H. r²SCAN and LAK are meta-GGAs, and HSE06 is a screened hybrid. A shift is a core electron's binding energy, as XPS sees it, less its element's mean in the perfect cell. An initial-state shift has no hole, and is that of the depth of r²SCAN's 1s level, for the metals too. A shift with the hole comes from the cost in total energy of taking an electron from one atom's O 1s, In 3d, Ga 2p or Zn 2p shell and out of the cell, while the valence electrons relax, without spin, and the atoms and the other core electrons are held. That cost less the 1s level's depth is set against its mean over eight O, or two atoms of that metal, drawn at random from the perfect cell, and the difference is added to the initial-state shift. A defect's cell is aligned with the perfect one on the levels of the half of the atoms that lie furthest from the defect. The atoms described are any hydroxyl's O, the nearest metal to any H on metal and, where electrons are trapped, the nearby metal or pair of metals whose spheres gain most s electrons in r²SCAN. Beside an H, those must also match the metals that hold the electrons in our DFT code. If that leaves no O or no metal, the most changed one is added, which is that within 4 Å whose 1s level the defect moves most, up or down. In, Ga and Zn count as bonded to O within 2.65, 2.35 and 2.5 Å, and to H within 2.45, 2.2 and 2.25, and H to O within 1.3.", "film's_making": "The film is modelled by 8 cubic, periodic and stoichiometric cells of 168 atoms, with no surface and no hydrogen of their own. A learned potential cooled each from a melt, at 10 K/ps from 1,900 to 700 K, in a swollen box that it then released, which left it less dense, with wider voids. r²SCAN relaxed the cells to zero pressure, though a cube keeps a shear stress of about 1 GPa, and aged them: it put a vacancy (neutral, and +2) or a proton at each O, or a hydride beside each metal atom, relaxed, undid that and relaxed again, and kept any form that was over 0.04 eV lower with no O–O or metal–metal bond. A wider search can still find lower ones. A sputtered or ALD film isn't made so, and its structure may differ.", "known_errors": "An initial-state shift can have the wrong sign beside a defect: in our first 450 or so defects, r²SCAN's hole added 0.4 to 1.0 eV at a hydroxyl, and took 0.3 to 1.0 eV from a metal with trapped electrons, 0.2 ± 0.1 from a hydride's metal and 0.1 ± 0.2 from an O beside a vacancy. Beside a charged defect that was alone, with no free carriers, the shifts would be roughly 0.2 eV higher for each positive charge and lower for each negative one, which can be 100% of them, and that isn't added. The few drawn atoms leave the zero of the shifts with a hole unsure by about 0.04 eV, or 8% of a shift of 0.5 eV. In five defects' cells, a cutoff of 600 eV or four k-points moved r²SCAN's shifts by at most 0.01 eV, or 2% of their mean size. Between gases, such shifts were within about 5% of those of PySCF with all electrons, though each metal had only two or three gases. No larger cell was tried, and no second code has repeated a film.", "lab_check": "Against hydroxyls' measured O 1s shifts in eight crystalline hydroxides and oxyhydroxides, r²SCAN's were 14% (0.16 eV) off on average, mostly too small, which passes our bar of 25%. LAK's and HSE06's were 12% off. In amorphous InGaZnO₄, ZnGa₂O₄ and ZnAl₂O₄, seven separations of O 1s from a metal's line, less the same in that metal's own oxide, were 92% (0.23 eV) off in r²SCAN, which misses that bar, though the sources themselves scatter by 0.1 to 0.3 eV. The shifts of metal–metal bonds in GaSe and InSe had the right sign and were 33% too small, but are too few for a test. No shift at a vacancy or a hydride was checked.", "series": "XPS shifts: added H atoms in amorphous InGaZnO₄ of low density (5.53 g/cm³)", "cell": {"name": "cell 4, site 114", "atoms_with_no_defect": "In24 Ga24 Zn24 O96", "side_Å": 13.16, "film's_density_g/cm³": 5.53}, "charge": "+1", "hydrogen_is": "a hydroxyl", "atoms_within_4_Å_of_the_defect_or_described_below,_by_their_numbers_in_this_cell,_xyz_in_Å": "H 168: 0.00 0.00 0.00; O 148: 0.85 0.48 0.19; O 119: -1.09 -1.36 -0.07; Zn 66: 1.76 -0.58 1.74; In 8: 2.23 -0.11 -1.35; Zn 71: -2.34 -0.31 -1.13; O 132: -0.94 2.45 0.34; Ga 24: 0.65 2.27 1.29; Zn 49: -1.16 -1.95 1.80; O 80: -1.53 0.94 -2.32; O 104: 2.34 -2.01 0.55; Ga 26: -0.72 -3.00 -0.89; Zn 60: -1.03 2.66 -1.55; O 121: 1.18 -0.45 -3.16; O 114: 2.37 1.24 2.11; O 98: 0.65 -1.82 2.81; O 155: -3.41 0.81 0.12; O 157: -0.06 2.23 3.04; O 141: -0.27 -3.88 0.67; O 118: 0.66 -3.29 -2.09; O 77: 3.98 0.15 -0.15; In 23: -2.88 2.56 1.02", "about_this_form": ["This form is a minimum in r²SCAN, but not in HSE06. Relaxing it in HSE06 in our DFT code led to another structure, with a move of 0.8 Å and a formation energy about 0.1 eV lower. All values here, HSE06's included, are at r²SCAN's structure.", "The film doesn't go back once this defect is undone, so its changes include a lasting rearrangement."], "atoms": [{"line": "O 1s of atom 148", "is": "a hydroxyl's O", "neighbours_(and_how_many_O_each_metal_has)": "Zn at 2.09 Å (4 O), Ga at 2.11 Å (5 O), In at 2.15 Å (5 O); H at 0.993 Å", "from_the_defect_Å": 0.99, "in_the_perfect_film": "Ga at 1.94 Å (5 O), Zn at 2.02 Å (4 O), In at 2.11 Å (5 O), Zn at 2.27 Å (5 O)", "moved_from_there_Å": 0.09, "initial-state_shift_in_r²SCAN_eV": 0.96, "of_which_the_change_from_the_perfect_film_eV": 1.11, "shift_with_the_hole_eV": {"r²SCAN": 1.45, "LAK": 1.56, "HSE06": 1.47}}, {"line": "Zn 2p of atom 66", "is": "the most changed metal within 4 Å", "neighbours": "O at 1.95, 1.96, 1.98 and 2.09 Å; nearest metal Zn at 2.89 Å", "from_the_defect_Å": 2.54, "in_the_perfect_film": "O at 1.94, 1.98, 2.00 and 2.02 Å; nearest metal Zn at 2.94 Å", "moved_from_there_Å": 0.18, "initial-state_shift_in_r²SCAN_eV": 0.57, "of_which_the_change_from_the_perfect_film_eV": 0.35, "shift_with_the_hole_eV": {"r²SCAN": 0.52, "LAK": 0.54, "HSE06": 0.53}}], "other_atoms_within_4_Å": {"columns": "the atom (and its neighbours), its distance from the defect in Å, its initial-state shift in r²SCAN, and the change in that from the perfect film, in eV", "rows": ["O 119 (GaZn2) 1.74 0.14 0.53", "In 8 (5 O) 2.61 0.05 0.19", "Zn 71 (4 O, was 5 O) 2.62 -0.40 0.31", "O 132 (InGaZn, was InGaZn2) 2.65 -0.74 -0.30", "Ga 24 (5 O) 2.69 0.06 0.13", "Zn 49 (5 O, was 4 O) 2.89 0.19 0.18", "O 80 (GaZn2) 2.94 -0.25 0.32", "O 104 (GaZn2) 3.14 0.02 0.20", "Ga 26 (4 O) 3.21 -0.15 0.30", "Zn 60 (4 O) 3.24 -0.55 -0.04", "O 121 (InGaZn) 3.40 -0.17 0.17", "O 114 (InGa2Zn) 3.41 0.27 0.27", "O 98 (Zn5) 3.41 0.47 0.08", "O 155 (InGaZn2, was InGaZn) 3.50 -0.50 0.12", "O 157 (Ga2Zn) 3.77 -0.14 -0.13", "O 141 (InGaZn2, was InGaZn) 3.94 -0.05 0.25", "O 118 (Ga2Zn) 3.95 0.31 0.18", "O 77 (InGaZn) 3.98 -0.38 0.06", "In 23 (5 O) 3.99 -0.46 -0.11"]}, "initial-state_shifts_in_r²SCAN_of_the_cell's_95_O_other_than_a_hydroxyl's": {"mean_change_from_the_perfect_film_of_the_12_within_4_Å_eV": 0.14, "greatest_eV": {"here": 0.91, "at_the_same_sites_in_the_perfect_film": 0.95}, "number_over_+0.8_eV": {"here": 4, "at_the_same_sites_in_the_perfect_film": 4}}, "rough_addition_to_the_shifts_beside_the_defect_if_it_were_alone,_with_no_background_or_free_carriers,_as_a_point_charge_in_the_film's_calculated_static_permittivity_eV": 0.23, "mean_seconds_for_one_hole_on_16_vCPUs,_with_the_last_two_starting_from_r²SCAN's_orbitals": {"the start in PBEsol": 179, "r²SCAN": 324, "LAK": 364, "HSE06": 1756}, "run_times": ["r²SCAN ground state, with core levels and field gradients, in VASP, 2 runs (168 to 169 atoms): 605 to 724 s each on 16 vCPUs (AMD EPYC).", "single points with a core hole in r²SCAN, then LAK, then HSE06, in VASP, 2 runs (169 atoms): 2,424 to 2,829 s each on 16 vCPUs (Intel Xeon).", "LAK ground state, with core levels and field gradients, in VASP (169 atoms): 834 s on 16 vCPUs (AMD EPYC).", "HSE06 ground state, with core levels and field gradients, in VASP (169 atoms): 2,811 s on 16 vCPUs (AMD EPYC)."]}